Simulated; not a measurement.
{"formula": "KIn(TeO3)2", "space_group": "Pnma", "property": "an insulator's quasiparticle gap, as photoemission measures it", "method": {"name": "G₀W₀, starting from the crystal as relaxed in r²SCAN", "program": "dft", "settings": {"start": "HSE06"}, "as_run": ["G₀W₀ from HSE06, by the DFT code, on the structure that r²SCAN relaxed in the DFT code, with the screening's full dependence on frequency and without spin–orbit coupling or phonons."], "by_quantity": ["band gap, least direct gap: G₀W₀ from HSE06"], "in_general": "One step of many-body perturbation theory corrects a starting functional's band edges for screened exchange and correlation. Excitons, phonons and spin–orbit coupling, which usually lower absorption edges, are left out. Started from r²SCAN it averaged 0.1 eV above 24 simple solids' measured gaps, and started from HSE06 0.3, scattering by 0.2. From r²SCAN, shallow filled d levels left gaps too narrow, by 1.4 eV in CuCl and 0.5 in ZnO, probably partly because our basis is incomplete. The DFT code calculates the quasiparticle levels. Our own scripts extrapolate them in plane waves and k-points, interpolate the corrections onto the crystal's denser bands, and for heavy atoms may estimate spin–orbit coupling from its effect in r²SCAN."}, "notes": ["G₀W₀ from HSE06, by the DFT code, on the structure that r²SCAN relaxed in the DFT code, with the screening's full dependence on frequency and without spin–orbit coupling or phonons."], "structure": {"cell": {"a": 13.387, "b": 5.852, "c": 8.313}, "sites": [["K", "4c", 0.129, 0.25, 0.0024], ["In", "4c", 0.4064, 0.25, 0.7891], ["Te", "4c", 0.1978, 0.25, 0.5122], ["Te", "4c", 0.4255, 0.25, 0.2137], ["O", "4c", 0.3363, 0.25, 0.5531], ["O", "4c", 0.4878, 0.25, 0.012], ["O", "8d", 0.0051, 0.5078, 0.8064], ["O", "8d", 0.2023, 0.005, 0.3676]], "relaxed_in": "r²SCAN", "starting_structure": "a measured one from the Crystallography Open Database"}, "values": {"band_gap_by_G₀W₀_from_HSE06_in_eV": 5.34, "least_direct_gap_by_G₀W₀_from_HSE06_in_eV": 5.34, "excess_of_the_least_direct_gap_over_the_band_gap_by_G₀W₀_from_HSE06_in_eV": 0}, "notes_on_the_results": {"notes": ["Band gap by G₀W₀: 5.34 eV, direct, at Γ.", "In HSE06, G₀W₀'s two edge states lie 4.11 eV apart. With bare exact exchange in place of HSE06's exchange and correlation they would lie 10.7 eV apart, so screening takes back 5.3 eV. The quasiparticles' weights Z are 0.80 at the top and 0.84 at the bottom.", "Convergence: 8 k-points, with the screening and the empty bands cut off at 100 eV, give an unconverged 5.04 eV. Extrapolating the mesh, from 4 and 8 points, changes that by −0.01 eV. Extrapolating the basis, by runs with harder PAW files and cutoffs of up to 260 eV on a coarser mesh, from r²SCAN, and by a remainder that is fitted to higher cutoffs in small cells, changes it by +0.32 eV. The numerical error is about ±0.07 eV, mostly from the basis.", "Spin–orbit coupling changes r²SCAN's gap by under 0.02 eV."], "on_the_method": {"caveats": ["The numerical error is about ±0.07 eV, mostly from the basis."], "uncertainty_of_the_calculation": {"band gap": "0.07 eV"}}}, "run_times": {"this_calculation": ["G₀W₀@HSE06 quasiparticle energies with their ground state (40 atoms, 4 k-points, 1,659 bands, 100 eV screening cutoff): 92 s on 16 vCPUs (AMD EPYC).", "G₀W₀@HSE06 quasiparticle energies with their ground state (40 atoms, 8 k-points, 1,659 bands, 100 eV screening cutoff): 2.8 min on 60 vCPUs (AMD EPYC).", "G₀W₀@r²SCAN quasiparticle energies with their ground state (40 atoms, 2 k-points, 1,659 bands, 100 eV screening cutoff): 79 s on 4 vCPUs (AMD EPYC).", "G₀W₀@r²SCAN quasiparticle energies with their ground state (40 atoms, 2 k-points, 1,787 bands, 105 eV screening cutoff): 61 s on 16 vCPUs (Intel Xeon).", "G₀W₀@r²SCAN quasiparticle energies with their ground state, 2 runs (40 atoms, 2 k-points): 1.9 min (3,330 bands, 165 eV screening cutoff) and 3.3 min (6,396 bands, 260 eV screening cutoff) on 60 vCPUs (AMD EPYC).", "r²SCAN single point with band energies (40 atoms, 18 k-points, bands at 2 k-points): 16 s on 4 vCPUs (AMD EPYC).", "r²SCAN+SOC single point with band energies (40 atoms, 18 k-points, with a search for the band edges over many further k-points): 77 s on 16 vCPUs (AMD EPYC).", "Together these used 9.1 vCPU-hours."]}}